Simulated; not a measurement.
{"formula": "Y4BBr6", "space_group": "C2/c", "property": "plasma frequency and Fermi velocity", "method": {"name": "r²SCAN+rVV10", "program": "The DFT code and BoltzTraP2 26.3.1", "known_error": "In our tests on 28 metals, its plasma frequencies missed the measured ones by 13% in the median and were mostly too high, most of all in the magnets Fe and FeSn, at 1.7 and 2.6 times the measured."}, "notes": ["BoltzTraP2 interpolated the bands from 1037 irreducible k-points. The sums over the Fermi surface are at 300 K, without spin–orbit coupling. The plasma frequency is Drude's, unscreened. All electrons are taken to have one mean free path λ, which isn't calculated. Correlations that make electrons heavier are left out.", "These are the figures of the magnetic order that is given, and can change much with that order.", "The remaining notes are on the crystal's structure and ground state.", "Without a U, r²SCAN+rVV10 can turn an insulating oxide or halide with moments into a metal.", "r²SCAN+rVV10 can give a metal moments that are too large, or that the real one lacks, and can choose the wrong order."], "values": {"plasma_frequency_eV": 1.26, "rms_fermi_velocity_1e5_m_per_s": 2.41, "resistivity_times_mean_free_path_1e-16_ohm_m2": 79.9, "lowest_plasma_frequency_eV": 0.57, "highest_plasma_frequency_eV": 1.92, "resistivity_times_mean_free_path_along_best_axis_1e-16_ohm_m2": 37.1, "resistivity_times_mean_free_path_along_worst_axis_1e-16_ohm_m2": 299, "spin_polarisation_of_current_percent": -11}, "structure": {"cell": {"a": 17.75, "b": 11.13, "c": 12.489, "beta": 97.72}, "sites": [["Y", "8f", 0.0312, 0.112, 0.0902], ["Y", "8f", 0.0358, 0.3511, 0.6062], ["Y", "8f", 0.0941, 0.1228, 0.8115], ["Y", "8f", 0.1676, 0.1212, 0.5497], ["B", "8f", 0.0372, 0.1254, 0.6064], ["Br", "8f", 0.0374, 0.3781, 0.1078], ["Br", "8f", 0.1093, 0.3838, 0.823], ["Br", "8f", 0.1113, 0.14, 0.3173], ["Br", "8f", 0.1815, 0.1319, 0.0318], ["Br", "8f", 0.1815, 0.3767, 0.5348], ["Br", "8f", 0.2463, 0.1206, 0.7548]], "relaxed_in": "r²SCAN+rVV10", "starting_structure": "a measured one from the Crystallography Open Database"}, "ground_state": {"method": "r²SCAN+rVV10", "program": "dft", "energy_above_hull_meV_per_atom": 0, "magnetic_order": "ferromagnetic", "kind_of_order_is_decided_in_this_method": false}, "notes_on_the_results": {"notes": ["The plasma frequency is 1.92 eV at 2° from c, 0.88 along b and 0.57 at 2° from the normal to the bc plane, with a root mean square of 1.26.", "The resistivity times λ is 37.1 × 10⁻¹⁶ Ω m² at 2° from c, 138 along b and 299 at 2° from the normal to the bc plane, with a harmonic mean of 79.9.", "The mean plasma frequency is 0.84 eV for the majority spin and 0.94 eV for the minority spin, which add in squares. In these sums the two spins have 0.13 and 0.16 states per eV and atom, with root-mean-square velocities of 2.41 and 2.40 × 10⁵ m/s. With one relaxation time, the current's spin polarisation is 11%, in favour of the minority spin.", "The remaining notes are on the crystal's structure and ground state.", "An estimate puts this formula's other structure higher. It rests on a stored DFT result in the DFT code's r²SCAN, shifted by a fit to the scale of the DFT code's r²SCAN+rVV10. Only the shift depends on a structure that a learned potential relaxed.", "The ground state's Fermi level lies about 0.5 eV above a gap of about 0.6 eV, with 4 electrons between them for every 44 atoms."]}, "run_times": {"this_property": ["r²SCAN+rVV10 single point with band energies, 10 runs (44 atoms, 72 k-points, spin-polarised): from 2.5 min (bands at 23 k-points) to 7.9 min (bands at 519 k-points) on 16 vCPUs (AMD EPYC), summing to 58 min.", "BoltzTraP2, band interpolation and Boltzmann transport, 5 runs (44 atoms, 12 bands): from 2 s (57 irreducible k-points) to 7 s (1,037 irreducible k-points) on 4 vCPUs (AMD EPYC), summing to 19 s.", "Together these used 16 vCPU-hours."]}}